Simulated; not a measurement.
{"formula": "C9H8N4", "space_group": "P4_2/n", "property": "spin–orbit splittings at the band edges", "method": {"name": "r²SCAN with spin–orbit coupling", "program": "dft", "known_error": "In our tests on 11 semiconductors with no atom heavier than tellurium, r²SCAN's split-off energies were typically 5% under the measured ones (in Carrier and Wei, arXiv:cond-mat/0403409), while its gaps are usually too narrow, and its spin splittings have had only one test against measurement (Sakano et al., arXiv:1205.3005)."}, "notes": ["The bands, and so the gap, were made self-consistent with spin–orbit coupling, with no atom moved.", "The crystal has an inversion, which with time reversal keeps every level twofold, so no band's spins are split.", "Coordinates of k are in the reciprocal axes of the conventional cell.", "The remaining notes are on the crystal's structure and ground state.", "In a crystal of molecules, the gap in r²SCAN+rVV10 was typically 35 to 45% narrower than by G₀W₀ in our tests."], "values": {"r²SCAN_gap_without_the_coupling_eV": 6.19, "r²SCAN_gap_with_the_coupling_eV": 6.19, "valence_top_at": "near k = (0.17, 0.25, 0)", "conduction_bottom_at": "Γ", "valence_spin_splitting_meV": 0, "valence_spin_splitting_coefficient_α_eV_Å": 0, "conduction_spin_splitting_meV": 0, "conduction_spin_splitting_coefficient_α_eV_Å": 0}, "structure": {"origin_choice": 2, "cell": {"a": 8.236, "c": 6.561}, "sites": [["C", "2a", 0.25, 0.25, 0.25], ["C", "8g", 0.0343, 0.6973, 0.1255], ["C", "8g", 0.1356, 0.3532, 0.3822], ["H", "8g", 0.0556, 0.2752, 0.4722], ["H", "8g", 0.0609, 0.4311, 0.2855], ["N", "8g", 0.0457, 0.2243, 0.9831]], "relaxed_in": "r²SCAN+rVV10", "starting_structure": "a measured one from the Crystallography Open Database"}, "ground_state": {"method": "r²SCAN+rVV10", "program": "dft", "energy_above_hull_meV_per_atom": 484, "magnetic_order": "none"}, "notes_on_the_results": {"notes": ["Without the coupling, the conduction edge at Γ has three levels within 87 meV. With it, the second pair of levels there lies 87 meV higher than the first, and the third 88 meV higher. The closest fit to one threefold level has a split-off energy of 2.7 meV. That doesn't count as a value, since unrelated levels can fit so small an energy by chance.", "Without the coupling, the valence edge isn't a threefold level that lies clear of the other bands, so it gets no split-off energy."]}, "run_times": {"this_property": ["r²SCAN single point (42 atoms, 24 k-points): 22 s on 4 vCPUs (Intel Xeon).", "r²SCAN single point (42 atoms, 96 k-points): 7 s on 16 vCPUs (AMD EPYC).", "r²SCAN single point with band energies, 2 runs (42 atoms, 24 k-points): 4 s (bands at 20 k-points) and 7 s (bands at 27 k-points) on 16 vCPUs (AMD EPYC).", "r²SCAN+SOC single point with band energies (42 atoms, 24 k-points, with a search for the band edges over many further k-points): 13 s on 16 vCPUs (AMD EPYC).", "Together these used 9.7 vCPU-minutes."]}}